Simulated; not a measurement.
{"material": "amorphous Sn₅₅Ga₂₉Al₁₆ oxide", "nominal_atomic_percent": {"Al": 5.77, "Ga": 10.45, "O": 63.96, "Sn": 19.82}, "how_its_cells_were_made": "The learned potential PET-MAD-S 1.6 cooled 6 melts of about 99 atoms (starting temperature 3100 to 3800 K) at 69 to 85 K/ps, with its pressure corrected to DFT's, to 45% of their starting temperature, and then to 300 K in a few ps. VASP, in r²SCAN+rVV10 without spin, then relaxed each glass's atoms and volume at 0 K. Springs kept the hot anions from pairing. So fast a quench leaves more disorder than a real glass has, and the composition may really crystallise or unmix.", "cells": 6, "density": {"method": "The volume that VASP's r²SCAN+rVV10 gave after the learned potential's quench.", "known_error": "It was 4% from the measured density (root mean square) in 45 oxide glasses and dense films.", "g_per_cm3": 5.81}, "thermal_conductivity": {"method": "Calculated by the harmonic theory of Allen and Feldman, in r²SCAN+rVV10 without spin, by our plane-wave PAW DFT code. That relaxed each cell's atoms again at its volume, to 0.003 eV/Å, and found its force constants by perturbation theory, at 500 eV and Γ. They were interpolated to 4×4×4 wavevectors, with the long-ranged forces of the Born charges. A mode's diffusivity sums its couplings to the others by the heat flux, and we gave that sum's delta function a Gaussian's standard deviation of 1.2 meV, which is four spacings of the lower half of the modes. The modes have Bose–Einstein statistics, and the structure is frozen at every temperature. Anharmonicity, the long free paths of sound waves, any electrons' heat and a film's interfaces are left out.", "known_error": "It usually reads low, and it failed its check on films. For about 55 bulk oxide glasses at room temperature, it gave a median 0.8 of the measured value, and 0.65 to 1.1 for eight in ten. About a quarter of those were measured as diffusivities, which we multiplied by our own heat capacities. For 19 oxide and nitride films the median was 0.8 too, but that range was 0.5 to 1.6, and it predicted the changes between one laboratory's films no better than assuming none. In–Zn and In–Ga–Zn oxides read 0.45 to 0.75, and no oxide of Hf or Zr could be checked. Other temperatures are nearly unchecked, and the cold values can be much lower still, as Si₃N₄'s was at 100 K.", "numerical_tests": "In tests on three to fourteen oxide cells each, other k-points, a higher cutoff or HSE06 moved the value at 300 K by under 2%. Twice the atoms moved Al₂O₃'s by 2%, and SiO₂'s by −1 ± 8%. VASP's force constants, with our own sum, agreed within 3% in two cells.", "at_300_k_w_per_m_k": 0.83, "its_standard_error_over_the_cells": 0.02, "by_cell_at_300_k_w_per_m_k": {"1": 0.802, "2": 0.873, "3": 0.843, "4": 0.886, "5": 0.776, "6": 0.799}, "thermal_diffusivity_at_300_k_mm2_per_s": 0.333, "by_temperature_w_per_m_k": {"100 K": 0.422, "150 K": 0.579, "200 K": 0.692, "250 K": 0.772, "300 K": 0.83, "400 K": 0.902, "500 K": 0.942, "600 K": 0.966}}, "minimum_thermal_conductivity": {"method": "Cahill and Pohl's formula, for comparison, with the speeds of sound from Voigt's averages of VASP's r²SCAN+rVV10 elastic constants. For those a learned potential proposed how the ions follow a strain.", "known_error": "For about 75 oxides and nitrides, the value at 300 K was a median 1.0 times the measured one, and 0.7 to 1.6 for eight in ten. Such cells' Young's moduli average about a fifth under the measured ones, so the speeds are probably a tenth low.", "longitudinal_and_transverse_speeds_km_per_s": [5.62, 2.95], "at_300_k_w_per_m_k": 1.1, "at_high_temperature_w_per_m_k": 1.2}, "thermodynamics": {"method": "Our harmonic sums over the same r²SCAN+rVV10 modes of our DFT code, at constant volume.", "known_error": "They weren't checked against measurements. They leave out anharmonicity, expansion, the glass transition and the configurational entropy.", "heat_capacity_j_per_g_k": {"100 K": 0.167, "150 K": 0.258, "200 K": 0.331, "250 K": 0.387, "300 K": 0.429, "400 K": 0.483, "500 K": 0.515, "600 K": 0.534}, "vibrational_entropy_at_300_k_j_per_k_and_mole_of_atoms": 18.4, "zero_point_energy_mev_per_atom": 72.8}, "vibrations": {"method": "Our sums over the same harmonic r²SCAN+rVV10 modes and Allen–Feldman diffusivities of our DFT code, with the cells pooled. A participation ratio is 1 where all atoms share a mode's energy equally.", "known_error": "They weren't checked against measurements. In four cells of various glasses, VASP's wavenumbers agreed within about 5 cm⁻¹ (root mean square). So small a cell describes the lowest band poorly, and overstates a localised mode's participation ratio.", "columns": ["per cent of the modes", "their mean diffusivity in mm²/s", "per cent of the conductivity at 300 K", "their mean participation ratio at Γ", "per cent of the infrared intensity at Γ, by the Born charges of every cell"], "by_wavenumber_per_cm": {"0 to 100": [6.9, 0.652, 18.3, 0.24, 0.9], "100 to 200": [18.0, 0.42, 29.7, 0.33, 4.8], "200 to 300": [17.1, 0.329, 20.5, 0.4, 12.2], "300 to 400": [12.7, 0.238, 9.9, 0.36, 15.1], "400 to 500": [12.5, 0.232, 8.1, 0.29, 19.8], "500 to 600": [11.8, 0.249, 6.9, 0.27, 21.3], "600 to 700": [9.6, 0.237, 4.4, 0.23, 14.2], "700 to 800": [7.8, 0.154, 1.9, 0.15, 7.5], "800 to 900": [3.3, 0.067, 0.3, 0.06, 3.4], "900 to 1000": [0.3, 0.024, 0.0, 0.02, 0.6], "1000 to 1100": [0.1, 0.017, 0.0, 0.02, 0.1]}}, "dielectric_response": {"method": "Perturbation theory in r²SCAN+rVV10 by our DFT code, on a shifted 2×2×2 mesh, with the ions' part from the harmonic modes at Γ. One soft mode can dominate that part in a cell, so these are medians over every cell.", "known_error": "These weren't themselves checked against measurements. In 356 oxide cells both constants were a median 2% above those of a method in VASP, whose static constant erred by about 25% against measured oxides. That one was 1.6 to 1.8 times too high for five of nine films with much La or Zr, and only 0.4 to 0.6 of the four highest measured constants, those of Nb₂O₅, SrTa₂O₆, LaLuO₃ and a bismuth borate.", "electronic_dielectric_constant": 3.87, "static_dielectric_constant": 13.1, "mean_born_charges_e": {"Al": 2.98, "Ga": 3.08, "O": -2.02, "Sn": 4.03}}, "run_times": ["r²SCAN+rVV10 relaxation, perturbation theory with a field and Allen–Feldman sums in our DFT code, 6 runs (97 to 100 atoms): 496 to 614 s each on 16 vCPUs (AMD EPYC)."]}